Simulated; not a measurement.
{"formula": "Cs2KIrF6", "space_group": "Fm-3m", "property": "refractive index and optical absorption", "method": {"name": "r²SCAN by independent particles, moved to HSE06's gap, without excitons, local fields, phonons or spin–orbit coupling", "program": "dft", "known_error": "In our tests on 54 crystals with direct gaps over 1.2 eV, it missed the refractive index measured below the gap by 3% on average, while Abbe numbers were about a quarter too high, and absorption near the edge was often only half the measured."}, "notes": ["If p, d or f levels of Ir form a band edge, spin–orbit coupling mixes them, which can brighten a weak or forbidden transition, though not one that parity forbids.", "If this gap lies between the filled and the empty d levels of Ir, excitations within that shell can absorb light far below it.", "The onsets share the error of HSE06's gap. We have no test on such crystals, and in our tests on nine compounds of Pd, Pt or Ir without moments, none an oxide, fluoride or chloride, HSE06 missed the measured gap by 0.3 eV on average, either way.", "The remaining notes are on the crystal's structure and ground state.", "In our tests on compounds of Rh, Ir, Pd, Pt or Au with oxygen or a halogen, the gap in r²SCAN was typically 30 to 50% narrower than HSE06's, which may itself be too wide.", "With spin–orbit coupling a gap in r²SCAN is usually too narrow, so it needn't be nearer the real one than the gap without."], "caution": "Some of these results are doubtful; see the notes after them.", "values": {"refractive_index_at_long_wavelengths": 1.56, "electronic_permittivity": 2.43, "refractive_index_at_589_nm": 1.57, "abbe_number": 78, "onset_of_direct_absorption_at_1_per_μm_eV": 7.45, "onset_above_band_gap_eV": 2.75, "onset_of_direct_absorption_at_10_per_μm_eV": 8.94, "direct_absorption_at_589_nm_per_μm": 0, "efficiency_of_an_ideal_solar_cell_0.5_μm_thick_by_direct_absorption_percent": 0.0}, "structure": {"cell": {"a": 9.1}, "sites": [["Cs", "8c", 0.25, 0.25, 0.25], ["K", "4a", 0, 0, 0], ["Ir", "4b", 0.5, 0.5, 0.5], ["F", "24e", 0.2782, 0, 0]], "relaxed_in": "r²SCAN", "starting_structure": "a calculated one from the Alexandria database"}, "ground_state": {"method": "r²SCAN", "program": "dft", "energy_above_hull_meV_per_atom": 0, "magnetic_order": "none"}, "notes_on_the_results": {"notes": ["Every transition is moved up by 1.63 eV, which makes the least direct gap 4.70 eV, as in HSE06. That is also its band gap.", "The transition across r²SCAN's least direct gap, at X, is forbidden or nearly so: its Kane energy 2|p|²/m is under 0.01 eV. No transition at that point up to 3.0 eV higher has a mean Kane energy of 1 eV.", "Direct absorption that is under 1 per μm, but can still matter in a thick piece, begins at the least direct gap of 4.70 eV.", "Up to 12 eV, the mean ε₂, smoothed by 0.1 eV, has peaks of 2.8 at 9.2 eV, 6.7 at 10.1 eV and 2.6 at 11.8 eV.", "Spin–orbit coupling, which is left out, narrows the least direct gap by 0.32 eV, and may move the onsets by as much."]}, "run_times": {"this_property": ["HSE06 single point with band energies (10 atoms, 3×3×3 k-mesh, bands at 4 k-points): 9 s on 16 vCPUs (Intel Xeon).", "r²SCAN single point with independent-particle optics (10 atoms, 5×5×5 k-mesh, 86 bands, k·p interpolation between the k-points): 16 s on 4 vCPUs (Intel Xeon).", "r²SCAN single point with independent-particle optics (10 atoms, 5×5×5 k-mesh, 1 k-point for the optics, 24 empty bands): 6 s on 4 vCPUs (AMD EPYC).", "Together these used 3.9 vCPU-minutes."]}}